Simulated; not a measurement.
{"formula": "YSb", "space_group": "Fm-3m", "property": "surface energy and work function", "of": {"face": "(1 1 1)", "termination": "half a plane of Sb, with Y at 1.79 Å beneath it as cut"}, "method": {"name": "r²SCAN+rVV10 on a slab", "program": "dft", "known_error": "In our r²SCAN tests, work functions were 0.2 eV too low on average and up to 0.7 (37 faces of 16 crystals), and five elements' mean surface energies within 21% of measurement; compounds' are untested."}, "notes": ["The surface stress is rough: in our test on one face of a metal, it went from 0.8 to 1.9 N/m with the mesh and the thickness.", "The cut leaves half of one plane on each side, and a face that ends in a whole plane can have very different values.", "The cut breaks 18.1 Y–Sb (3.09 Å) bonds per nm², for the two new faces together.", "The slab is bare and stoichiometric. A learned potential (PET-OMat) chose its cut and starting positions, from which r²SCAN+rVV10 relaxed it. A reconstruction may have been missed, and no other thickness was tried.", "The values leave out spin–orbit coupling."], "values": {"surface_energy_J_per_m2": 1.65, "work_function_eV": 5.11, "tensile_surface_stress_averaged_over_directions_N_per_m": -0.2, "outer_atoms_move_out_from_slab_middle_A": {"Sb": -0.03}}, "structure": {"cell": {"a": 6.183}, "sites": [["Y", "4a", 0, 0, 0], ["Sb", "4b", 0.5, 0.5, 0.5]], "relaxed_in": "r²SCAN+rVV10", "starting_structure": "a measured one from the Crystallography Open Database", "slab": {"atoms": 16, "thickness_A": 14.3, "surface_cell": {"a": 4.37, "b": 7.57, "gamma": 90.0}}}, "ground_state": {"method": "r²SCAN+rVV10", "program": "dft", "energy_above_hull_meV_per_atom": 0, "magnetic_order": "none"}, "notes_on_the_results": {"notes": ["Another cut of this face gives 1.62 J/m²."]}, "run_times": {"this_property": ["The learned potential PET-OMat, first guess at the structure, which DFT may not use (2 atoms): 6 s on 4 vCPUs (Intel Xeon).", "The learned potential PET-OMat, screening and relaxations of candidate slabs, 3 runs (at most 112 atoms): from 20 s (1 face) to 31 s (8 faces) on 16 vCPUs (AMD EPYC), summing to 73 s.", "r²SCAN+rVV10 relaxation in a fixed cell, 5 runs (cell with vacuum): from 9 s (10 atoms, 81 k-points, 4 steps) to 25 s (28 atoms, 30 k-points, 4 steps) on 16 vCPUs (AMD EPYC), summing to 86 s.", "r²SCAN+rVV10 single point, 5 runs: from 23 s (10 atoms, 169 k-points, cell with vacuum) to 56 s (4 atoms, 1,890 k-points) on 4 vCPUs (AMD EPYC), summing to 3.0 min.", "r²SCAN+rVV10 single point, 4 runs (cell with vacuum): from 16 s (14 atoms, 117 k-points) to 31 s (28 atoms, 63 k-points) on 16 vCPUs (AMD EPYC), summing to 93 s.", "Together these used 80 vCPU-minutes.", "These runs were for 5 cuts of its faces together."]}}